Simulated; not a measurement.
{"formula": "Cu3Al", "space_group": "Fm-3m", "property": "phonon-limited electrical resistivity", "method": {"name": "Harmonic phonons and their coupling to the electrons by linear response in r²SCAN, without spin–orbit coupling, and then the Boltzmann equation, whose result our own script scales to the converged plasma energy", "program": "dft", "known_error": "In our tests it gave 0.35 to 1.6 times the measured resistivities of 37 compounds, and typically 0.85 times."}, "notes": ["The mesh of phonons stands for a supercell 20 Å wide. The electrons' smearing of 0.4 eV, with which the phonons were calculated, can hide a weak charge-density wave.", "The wire is a square one along an edge of the cubic cell, whose walls scatter every electron diffusely. Wires in other directions may differ: in our two tests on cubic metals, they gave up to 7% more in NiAl, and about twice as much in ReO₃.", "In our tests on 20 superconductors, λ in r²SCAN was typically 1.5 times the value inferred from experiment.", "The remaining notes are on the crystal's structure and ground state.", "A real form can lie above another if it is made at high pressure or temperature. DFT can also misrank two forms, as r²SCAN puts rutile above anatase, and hcp Co above bcc."], "structure": {"cell": {"a": 5.782}, "sites": [["Cu", "4a", 0, 0, 0], ["Cu", "8c", 0.25, 0.25, 0.25], ["Al", "4b", 0.5, 0.5, 0.5]], "relaxed_in": "r²SCAN", "starting_structure": "a calculated one from the Materials Project"}, "values": {"resistivity_300K_microohm_cm": 4.4, "resistivity_rise_300K_percent_per_K": 0.36, "resistivity_77K_microohm_cm": 0.81, "resistivity_of_8nm_wire_along_best_of_three_axes_300K_microohm_cm": 12, "current_weighted_mean_free_path_300K_nm": 17, "drude_lifetime_300K_fs": 13, "electronic_thermal_conductivity_by_wiedemann_franz_300K_W_per_m_K": 170, "plasma_energy_eV": 9.3, "root_mean_square_fermi_speed_1e6_m_per_s": 1.24, "states_of_both_spins_at_fermi_level_per_eV_per_atom": 0.26, "electron_phonon_coupling_lambda": 0.3, "transport_electron_phonon_coupling": 0.34, "phonon_energy_below_which_half_of_the_transport_coupling_lies_meV": 12, "phonon_energy_below_which_half_of_the_resistivity_at_77K_lies_meV": 9.7}, "ground_state": {"method": "r²SCAN", "program": "dft", "energy_above_hull_meV_per_atom": 17, "magnetic_order": "none"}, "notes_on_the_results": {"notes": ["In μΩ cm, the resistivity is 1207 times the transport coupling, λ_tr, over the square of the plasma energy in eV, times 0.96 for how fully 300 K excites the phonons, and times 0.97 for the rest: the current favours the states that scatter least, and the bands change within kT of the Fermi level. The rise with temperature and the value at 77 K are by Ziman's formula, which at 77 K lay 10 to 80% above the full Boltzmann equation in our tests.", "The mean free path isn't scaled to the converged plasma energy, and its convergence with the mesh for the Fermi surface wasn't checked. With an eighth of the points on the mesh for the Fermi surface, the resistivity comes out 1% higher, and the wire's differs by under 1%. The full mesh's density of states is within 3% of the converged one. There were 3 runs, in which the phonons' mesh, the k-points and the Fermi surface's mesh stood for supercells of the following widths. At 12, 37 and 98 Å, the softest phonons depended much on their interpolation, and λ was 0.30. At 16, 33 and 114 Å, some phonons came out imaginary between the calculated wavevectors, and λ was 0.28. The run at 20, 41 and 114 Å gave this result. Since another run had very soft or imaginary phonons, the crystal may be nearly unstable, and the result is rougher than usual.", "The remaining notes are on the crystal's structure and ground state.", "The crystal lies 17 meV per atom above another structure of this formula, one from the Materials Project in space group Pmmn."]}, "run_times": {"this_property": ["r²SCAN single point (4 atoms, 6×6×6 k-mesh): 4 s on 4 vCPUs (Intel Xeon Platinum 8375C).", "r²SCAN relaxation, 2 runs (4 atoms): 3 s (9×9×9 k-mesh, 4 steps) and 5 s (16×16×16 k-mesh, 5 steps) on 4 vCPUs (AMD EPYC 9R45).", "r²SCAN DFPT electron–phonon coupling with its ground state, Boltzmann resistivity and Eliashberg equations, 2 runs (4 atoms): 7.1 min (9×9×9 k-mesh, 3×3×3 q-mesh, 24×24×24 fine k- and q-mesh) and 19 min (8×8×8 k-mesh, 4×4×4 q-mesh, 28×28×28 fine k- and q-mesh) on 16 vCPUs (AMD EPYC).", "r²SCAN DFPT electron–phonon coupling with its ground state, Boltzmann resistivity and Eliashberg equations (4 atoms, 10×10×10 k-mesh, 5×5×5 q-mesh, 28×28×28 fine k- and q-mesh): 47 min on 60 vCPUs (Intel Xeon).", "Together these used 54 vCPU-hours."]}}